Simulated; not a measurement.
{"material": "amorphous Hf₀.₇Si₀.₃O₂ on monolayer MoTe₂", "family": "amorphous insulators on monolayer channels", "design": {"channel": "MoTe2", "host": "Hf", "guest": "Si", "share": 0.3, "nitrogen": 0}, "what": "one periodic stack of amorphous Hf₀.₇Si₀.₃O₂ and monolayer MoTe₂, with two interfaces", "formula": "Hf33Mo12H8O98Si14Te24", "method": "A stack is periodic, with one perfect trigonal prismatic sheet of 12 formula units between the two faces of a film of the insulator. The film was melted and quenched alone by the learned potential PET-MAD, with every mass set to 25 u, and four hydrogens on each face, which extra anions balance (two H₂O in an oxide). Restraints kept it within 21 Å, the anions apart, and each hydrogen on an anion near its face. That potential, with D3's dispersion, laid the sheet on the film and set the stack's height. Then r²SCAN+rVV10 relaxed its atoms for up to about eight steps at Γ, and r²SCAN at one other k-point lined up the sheet and the film's middle by the potentials at their atoms. The insulator's edges are medians over 6 cells of the glass alone, which PET-MAD quenched and r²SCAN relaxed. They are from PBE0 with 1/ε∞ of exact exchange, in one snapshot of PET-MAD's zero-point and 300 K vibrations. The sheet is cut from the 2H crystal, as r²SCAN+rVV10 relaxes that. Its edges are the free sheet's in HSE06, each moved as spin–orbit coupling moves r²SCAN's. The code is our DFT code, but for the crystal, the spin–orbit shifts and the glass's ε∞, which are VASP's.", "check_against_measurements": {"summary": "This method failed its check, against 20 barriers for holes by photoemission on MoS₂ and WS₂ of one or more layers. A change of insulator was 1.31 eV off (root mean square), where 0.5 was allowed and predicting no change gives 1.28. The values were 1.0 eV off, and the worst, one each of TiO₂ and ZnO, 2.5 eV. Three changes of channel on silica were 0.95 eV off, against 0.57. Six conduction edges by internal photoemission were from 0.4 eV too low to 1.4 eV too high. These figures are from before hydrogen was tethered to the anions in the melt. The channel's gap, which the barrier for electrons subtracts, is unchecked, as are the density, the permittivity and the bonds.", "properties": {}}, "caveats": ["The barriers rest on the dipoles of the film's faces, which the potential and the assumed amount of hydrogen set, and the standard errors leave that out. The potential feels no long-range field, and nothing keeps a film unpolarised. So a stack's barriers are for the film's middle, between faces whose own can differ by 2 eV. An insulator that is grown on a sheet may meet it quite differently, and its screening of the sheet's gap isn't included.", "A stack has a gap if r²SCAN gives it over 0.3 eV at its one k-point. The others are averaged in, and the mean is unsound if they are the majority.", "By our own rule, a cell is partly crystallised if its cations' strongest Bragg peak is over half a perfect crystal's. Glassy ones have 0.15 to 0.4 of it, and some lie between.", "The hybrid's gaps of these glasses can miss those of real films by about 2 eV either way. Silica's is 9.9 eV against a measured 8.9 (Afanas'ev and Stesmans, 2000).", "The quick quench leaves defects in some films, such as molecules of water, or silicon with under four anions."], "this_stack": {"electron_barrier_ev": 1.753, "hole_barrier_ev": 3.775, "r2scan_gap_at_one_k_point_ev": 1.528}, "mean_of_all_stacks": {"electron_barrier_ev": 1.743, "hole_barrier_ev": 3.784, "percent_with_a_gap": 100.0}, "partly_crystallised": false, "strongest_bragg_peak_of_the_cations": 0.191, "closest_pair_across_without_hydrogen": {"atoms": "Te–O", "angstrom": 3.01}, "hydrogens_on_no_anion": 0, "oxygens_with_two_or_more_hydrogens": 0, "silicons_with_under_four_anions": 0, "quench_ps": 13.8, "structure_from_learned_potential": {"lattice_angstrom": [[12.271, 0.0, 0.0], [-6.135, 10.627, 0.0], [0.0, 0.0, 26.7]], "sites_fractional": [["Mo", 0.1751, 0.6715, 0.0652], ["Te", 0.8434, 0.3418, 0.9985], ["Te", 0.842, 0.338, 0.1303], ["Mo", 0.3424, 0.0058, 0.0646], ["Te", 0.0093, 0.6721, 0.9974], ["Te", 0.0093, 0.6723, 0.1326], ["Mo", 0.1753, 0.1724, 0.0648], ["Te", 0.8419, 0.8385, 0.9982], ["Te", 0.8443, 0.8404, 0.133], ["Mo", 0.3421, 0.5051, 0.0658], ["Te", 0.0074, 0.1715, 0.9976], ["Te", 0.0092, 0.1727, 0.1322], ["Mo", 0.5091, 0.8392, 0.0661], ["Te", 0.1767, 0.5056, 0.9978], ["Te", 0.1752, 0.5051, 0.1328], ["Mo", 0.5089, 0.339, 0.0649], ["Te", 0.1751, 0.0053, 0.9973], ["Te", 0.1761, 0.0061, 0.1319], ["Mo", 0.6777, 0.6726, 0.0667], ["Te", 0.3418, 0.3393, 0.9977], ["Te", 0.342, 0.3384, 0.1326], ["Mo", 0.8419, 0.0058, 0.0653], ["Te", 0.512, 0.6724, 0.0002], ["Te", 0.5089, 0.6718, 0.1331], ["Mo", 0.6745, 0.1715, 0.0639], ["Te", 0.343, 0.8378, 0.998], ["Te", 0.3411, 0.8389, 0.1323], ["Mo", 0.8428, 0.5076, 0.0654], ["Te", 0.5082, 0.1718, 0.9966], ["Te", 0.5094, 0.1724, 0.1317], ["Mo", 0.0095, 0.8389, 0.0651], ["Te", 0.676, 0.5069, 0.9981], ["Te", 0.6751, 0.5037, 0.1332], ["Mo", 0.0101, 0.3392, 0.0648], ["Te", 0.6747, 0.0037, 0.9978], ["Te", 0.6758, 0.0074, 0.1326], ["O", 0.5641, 0.1249, 0.501], ["O", 0.826, 0.3904, 0.7198], ["Hf", 0.1257, 0.1863, 0.8299], ["O", 0.1633, 0.5948, 0.4653], ["O", 0.1833, 0.8665, 0.845], ["O", 0.7059, 0.4229, 0.7955], ["O", 0.9227, 0.152, 0.7126], ["O", 0.3159, 0.8343, 0.7031], ["Si", 0.3308, 0.1512, 0.3841], ["O", 0.9398, 0.273, 0.6181], ["O", 0.4893, 0.6124, 0.8233], ["Hf", 0.9392, 0.6576, 0.3544], ["Hf", 0.3031, 0.5622, 0.5839], ["O", 0.9806, 0.5409, 0.563], ["O", 0.5151, 0.4594, 0.2918], ["Si", 0.266, 0.006, 0.8205], ["O", 0.4606, 0.5379, 0.3837], ["Si", 0.6106, 0.6497, 0.7894], ["O", 0.4286, 0.5106, 0.5742], ["O", 0.2739, 0.0559, 0.5343], ["O", 0.0078, 0.6, 0.2999], ["O", 0.4059, 0.6826, 0.4376], ["O", 0.6434, 0.7392, 0.4179], ["O", 0.2887, 0.4409, 0.2735], ["Hf", 0.3109, 0.558, 0.8388], ["Hf", 0.5888, 0.2368, 0.6477], ["Si", 0.522, 0.5013, 0.533], ["O", 0.9615, 0.9553, 0.6889], ["O", 0.1051, 0.7073, 0.6498], ["O", 0.5882, 0.5664, 0.7403], ["Hf", 0.5873, 0.1431, 0.3436], ["Si", 0.7255, 0.3158, 0.7653], ["O", 0.7706, 0.2055, 0.3506], ["O", 0.9096, 0.5656, 0.4216], ["O", 0.2643, 0.369, 0.8578], ["O", 0.0881, 0.4943, 0.7069], ["O", 0.9948, 0.1428, 0.8778], ["O", 0.494, 0.3634, 0.519], ["O", 0.0323, 0.3316, 0.2984], ["O", 0.0234, 0.7401, 0.5157], ["Hf", 0.8017, 0.0958, 0.6535], ["Hf", 0.3467, 0.4085, 0.3366], ["Hf", 0.3021, 0.036, 0.6128], ["Hf", 0.4452, 0.1889, 0.5093], ["Hf", 0.9834, 0.6978, 0.5952], ["O", 0.6678, 0.5816, 0.5522], ["O", 0.3688, 0.6507, 0.9034], ["O", 0.9629, 0.1516, 0.3725], ["O", 0.8085, 0.4441, 0.3439], ["O", 0.7595, 0.1872, 0.4436], ["Hf", 0.6177, 0.4043, 0.3363], ["O", 0.6683, 0.9732, 0.4761], ["O", 0.913, 0.8345, 0.3561], ["O", 0.79, 0.1922, 0.9063], ["Hf", 0.8167, 0.3576, 0.4108], ["O", 0.8724, 0.3956, 0.4876], ["Si", 0.6816, 0.1072, 0.4927], ["Hf", 0.8511, 0.9782, 0.7508], ["Hf", 0.8094, 0.9729, 0.5226], ["O", 0.8748, 0.9956, 0.4434], ["O", 0.082, 0.9436, 0.4409], ["Hf", 0.0091, 0.0019, 0.3915], ["Si", 0.7997, 0.5749, 0.8004], ["O", 0.9253, 0.6135, 0.833], ["Hf", 0.006, 0.5812, 0.4854], ["O", 0.5957, 0.3955, 0.6663], ["O", 0.7383, 0.9295, 0.3439], ["O", 0.5425, 0.9416, 0.7551], ["O", 0.1247, 0.5408, 0.8631], ["O", 0.2877, 0.6603, 0.6417], ["Hf", 0.8697, 0.3445, 0.5633], ["O", 0.1397, 0.412, 0.5672], ["Hf", 0.101, 0.9288, 0.5112], ["Si", 0.3105, 0.7015, 0.4735], ["Hf", 0.8702, 0.1845, 0.842], ["O", 0.1881, 0.1052, 0.3661], ["Hf", 0.0037, 0.9899, 0.6141], ["O", 0.314, 0.8804, 0.6042], ["O", 0.7026, 0.9303, 0.6957], ["O", 0.0986, 0.6762, 0.7548], ["O", 0.3808, 0.0529, 0.3635], ["Hf", 0.9652, 0.5635, 0.7048], ["O", 0.6639, 0.1233, 0.6498], ["O", 0.8429, 0.6193, 0.7414], ["O", 0.6946, 0.8025, 0.5456], ["O", 0.3634, 0.7862, 0.3381], ["O", 0.7828, 0.2598, 0.8042], ["Si", 0.5789, 0.8426, 0.7327], ["O", 0.7884, 0.0266, 0.807], ["O", 0.7416, 0.6015, 0.341], ["O", 0.8715, 0.7797, 0.5929], ["O", 0.1893, 0.232, 0.7489], ["O", 0.564, 0.0119, 0.2808], ["Hf", 0.9269, 0.4155, 0.2994], ["O", 0.6611, 0.6768, 0.6391], ["O", 0.3384, 0.6854, 0.5317], ["Hf", 0.1057, 0.3414, 0.7304], ["O", 0.7871, 0.1483, 0.5374], ["O", 0.4143, 0.0871, 0.6749], ["O", 0.4656, 0.1814, 0.5879], ["Hf", 0.7703, 0.0521, 0.3993], ["O", 0.0796, 0.1715, 0.5928], ["O", 0.7244, 0.6453, 0.8205], ["O", 0.3191, 0.832, 0.4544], ["O", 0.2345, 0.1079, 0.844], ["O", 0.6232, 0.2871, 0.3944], ["O", 0.4125, 0.045, 0.815], ["Si", 0.5017, 0.6292, 0.4321], ["O", 0.5769, 0.7229, 0.3043], ["O", 0.288, 0.6982, 0.8051], ["O", 0.8626, 0.5886, 0.6482], ["Si", 0.7194, 0.7131, 0.5836], ["O", 0.5967, 0.2092, 0.7366], ["Hf", 0.2682, 0.6479, 0.7326], ["Hf", 0.7141, 0.7495, 0.3514], ["O", 0.574, 0.9836, 0.3791], ["O", 0.4166, 0.2895, 0.3568], ["Hf", 0.1375, 0.0618, 0.7246], ["Hf", 0.2964, 0.8629, 0.3833], ["O", 0.9773, 0.9765, 0.5316], ["O", 0.2385, 0.9955, 0.7578], ["Si", 0.0873, 0.2992, 0.6096], ["O", 0.8179, 0.3548, 0.2418], ["O", 0.1865, 0.0791, 0.6518], ["Hf", 0.5426, 0.8607, 0.3215], ["Hf", 0.6935, 0.5671, 0.6848], ["O", 0.6669, 0.799, 0.7688], ["Hf", 0.1127, 0.6886, 0.8275], ["O", 0.1868, 0.3508, 0.3729], ["Si", 0.0435, 0.3022, 0.3572], ["O", 0.1733, 0.3576, 0.6582], ["O", 0.5012, 0.5599, 0.4823], ["O", 0.2564, 0.4901, 0.7636], ["O", 0.7269, 0.3291, 0.5929], ["O", 0.594, 0.2658, 0.2931], ["O", 0.0353, 0.285, 0.8009], ["O", 0.1179, 0.7811, 0.3743], ["Hf", 0.4441, 0.0252, 0.7431], ["O", 0.4549, 0.7149, 0.7185], ["O", 0.1026, 0.8966, 0.5927], ["Si", 0.2619, 0.779, 0.6477], ["O", 0.0131, 0.0181, 0.7846], ["O", 0.8386, 0.002, 0.6007], ["O", 0.9839, 0.3849, 0.383], ["O", 0.3575, 0.1611, 0.443], ["H", 0.2005, 0.4159, 0.271], ["H", 0.5448, 0.5409, 0.2767], ["H", 0.5718, 0.0355, 0.246], ["H", 0.728, 0.3204, 0.246], ["H", 0.7233, 0.2107, 0.9009], ["H", 0.0639, 0.4817, 0.8863], ["H", 0.4583, 0.7064, 0.9047], ["H", 0.3372, 0.3682, 0.871]]}, "structure_after_r2scan": {"lattice_angstrom": [[12.271, 0.0, 0.0], [-6.135, 10.627, 0.0], [0.0, 0.0, 26.7]], "sites_fractional": [["Mo", 0.251, 0.6778, 0.08], ["Te", 0.9212, 0.3472, 0.0135], ["Te", 0.9244, 0.3472, 0.1472], ["Mo", 0.4182, 0.0132, 0.0802], ["Te", 0.0852, 0.6785, 0.0125], ["Te", 0.0862, 0.6798, 0.148], ["Mo", 0.2512, 0.1777, 0.0802], ["Te", 0.9188, 0.8465, 0.0131], ["Te", 0.9193, 0.8461, 0.1471], ["Mo", 0.4181, 0.5138, 0.0805], ["Te", 0.0857, 0.1785, 0.0123], ["Te", 0.0862, 0.1788, 0.1482], ["Mo", 0.5874, 0.8478, 0.0805], ["Te", 0.251, 0.5113, 0.0126], ["Te", 0.252, 0.513, 0.148], ["Mo", 0.5865, 0.3465, 0.0811], ["Te", 0.2523, 0.0126, 0.0123], ["Te", 0.2519, 0.0123, 0.1478], ["Mo", 0.7517, 0.6785, 0.0802], ["Te", 0.4191, 0.3466, 0.0136], ["Te", 0.4177, 0.3458, 0.1477], ["Mo", 0.9189, 0.014, 0.0804], ["Te", 0.5853, 0.6802, 0.0135], ["Te", 0.5859, 0.68, 0.1478], ["Mo", 0.7535, 0.1798, 0.0808], ["Te", 0.419, 0.8463, 0.0131], ["Te", 0.4184, 0.8455, 0.1471], ["Mo", 0.9194, 0.5137, 0.0809], ["Te", 0.5867, 0.1803, 0.0135], ["Te", 0.585, 0.1779, 0.1478], ["Mo", 0.0869, 0.8461, 0.08], ["Te", 0.7524, 0.5121, 0.0132], ["Te", 0.7526, 0.5137, 0.1483], ["Mo", 0.0886, 0.3454, 0.0803], ["Te", 0.7532, 0.0144, 0.0125], ["Te", 0.753, 0.0136, 0.1482], ["O", 0.5494, 0.1265, 0.4968], ["O", 0.8064, 0.3929, 0.7122], ["Hf", 0.1125, 0.191, 0.8257], ["O", 0.1377, 0.5881, 0.4597], ["O", 0.1659, 0.8654, 0.8401], ["O", 0.6919, 0.4243, 0.7901], ["O", 0.9094, 0.1554, 0.708], ["O", 0.301, 0.8357, 0.7001], ["Si", 0.3084, 0.1446, 0.3818], ["O", 0.9218, 0.2737, 0.6153], ["O", 0.4764, 0.6143, 0.8182], ["Hf", 0.9166, 0.6527, 0.3497], ["Hf", 0.2724, 0.545, 0.5846], ["O", 0.9632, 0.5396, 0.5588], ["O", 0.4909, 0.4542, 0.29], ["Si", 0.2486, 0.005, 0.8157], ["O", 0.4268, 0.5374, 0.3792], ["Si", 0.599, 0.6526, 0.7855], ["O", 0.4072, 0.513, 0.5642], ["O", 0.2558, 0.055, 0.5315], ["O", 0.9808, 0.5942, 0.2946], ["O", 0.3853, 0.6763, 0.4429], ["O", 0.6154, 0.7438, 0.4079], ["O", 0.2562, 0.4175, 0.2703], ["Hf", 0.3016, 0.5619, 0.8381], ["Hf", 0.5737, 0.2367, 0.6441], ["Si", 0.5056, 0.5008, 0.5267], ["O", 0.943, 0.9541, 0.6856], ["O", 0.0907, 0.7071, 0.6461], ["O", 0.5785, 0.5719, 0.7359], ["Hf", 0.5635, 0.1365, 0.3406], ["Si", 0.7121, 0.3182, 0.7595], ["O", 0.7463, 0.1995, 0.3471], ["O", 0.8871, 0.561, 0.4172], ["O", 0.2501, 0.3711, 0.8544], ["O", 0.07, 0.4919, 0.7033], ["O", 0.9846, 0.1515, 0.8736], ["O", 0.4718, 0.3594, 0.5149], ["O", 0.0051, 0.3232, 0.293], ["O", 0.005, 0.7388, 0.5112], ["Hf", 0.7855, 0.0942, 0.6495], ["Hf", 0.3211, 0.3993, 0.334], ["Hf", 0.2863, 0.0349, 0.6092], ["Hf", 0.4271, 0.1863, 0.5064], ["Hf", 0.9691, 0.697, 0.5909], ["O", 0.6485, 0.5763, 0.5494], ["O", 0.3645, 0.6372, 0.9037], ["O", 0.9397, 0.1467, 0.3684], ["O", 0.7849, 0.438, 0.3398], ["O", 0.7438, 0.1836, 0.4394], ["Hf", 0.5947, 0.3989, 0.3341], ["O", 0.6491, 0.9706, 0.4731], ["O", 0.8935, 0.8306, 0.351], ["O", 0.7895, 0.2162, 0.9039], ["Hf", 0.7955, 0.3537, 0.4067], ["O", 0.8503, 0.3928, 0.4837], ["Si", 0.6657, 0.1061, 0.489], ["Hf", 0.8357, 0.9845, 0.7492], ["Hf", 0.7924, 0.9706, 0.5185], ["O", 0.8537, 0.9888, 0.4391], ["O", 0.0603, 0.9405, 0.4372], ["Hf", 0.9874, 0.997, 0.3871], ["Si", 0.7868, 0.576, 0.7962], ["O", 0.9115, 0.6117, 0.8287], ["Hf", 0.9833, 0.5786, 0.4808], ["O", 0.579, 0.3947, 0.6626], ["O", 0.7197, 0.9293, 0.3371], ["O", 0.528, 0.9428, 0.752], ["O", 0.1155, 0.5454, 0.8631], ["O", 0.2719, 0.6591, 0.6402], ["Hf", 0.8534, 0.344, 0.5589], ["O", 0.1111, 0.4014, 0.5572], ["Hf", 0.0835, 0.9277, 0.5074], ["Si", 0.2823, 0.6929, 0.4743], ["Hf", 0.8598, 0.1956, 0.8404], ["O", 0.1671, 0.102, 0.3628], ["Hf", 0.9848, 0.9853, 0.6111], ["O", 0.2992, 0.8802, 0.6011], ["O", 0.6878, 0.9325, 0.6929], ["O", 0.0856, 0.6738, 0.7518], ["O", 0.3575, 0.0459, 0.3612], ["Hf", 0.9518, 0.5658, 0.7008], ["O", 0.6482, 0.1221, 0.646], ["O", 0.8317, 0.6225, 0.7374], ["O", 0.6785, 0.7994, 0.5408], ["O", 0.3446, 0.7822, 0.3361], ["O", 0.7765, 0.2665, 0.7968], ["Si", 0.5646, 0.8437, 0.7298], ["O", 0.7766, 0.0361, 0.8049], ["O", 0.7177, 0.5967, 0.3388], ["O", 0.8553, 0.7775, 0.5874], ["O", 0.1749, 0.2336, 0.7409], ["O", 0.5411, 0.0099, 0.277], ["Hf", 0.9, 0.4082, 0.2935], ["O", 0.6472, 0.677, 0.6353], ["O", 0.2947, 0.6706, 0.5335], ["Hf", 0.0928, 0.343, 0.7259], ["O", 0.7723, 0.1481, 0.5334], ["O", 0.3989, 0.0874, 0.671], ["O", 0.4506, 0.1795, 0.584], ["Hf", 0.7473, 0.0448, 0.3949], ["O", 0.0601, 0.1694, 0.5942], ["O", 0.7124, 0.6471, 0.8162], ["O", 0.2944, 0.8246, 0.4534], ["O", 0.2177, 0.1081, 0.8383], ["O", 0.6015, 0.282, 0.3917], ["O", 0.395, 0.0435, 0.8103], ["Si", 0.4808, 0.6288, 0.4273], ["O", 0.5579, 0.7218, 0.297], ["O", 0.2743, 0.6976, 0.8026], ["O", 0.8483, 0.5913, 0.644], ["Si", 0.7025, 0.7102, 0.5792], ["O", 0.5819, 0.2091, 0.7325], ["Hf", 0.2528, 0.6469, 0.7302], ["Hf", 0.6945, 0.7486, 0.3437], ["O", 0.5533, 0.9772, 0.3752], ["O", 0.3957, 0.2851, 0.3562], ["Hf", 0.1199, 0.0604, 0.7204], ["Hf", 0.2748, 0.8554, 0.3815], ["O", 0.9628, 0.9794, 0.528], ["O", 0.2208, 0.9942, 0.753], ["Si", 0.0669, 0.3, 0.6036], ["O", 0.7792, 0.3388, 0.2396], ["O", 0.1686, 0.0746, 0.648], ["Hf", 0.5221, 0.8575, 0.3159], ["Hf", 0.6802, 0.5662, 0.6805], ["O", 0.6544, 0.8032, 0.7662], ["Hf", 0.099, 0.6874, 0.8249], ["O", 0.1609, 0.3461, 0.3691], ["Si", 0.0184, 0.2966, 0.3519], ["O", 0.1682, 0.3837, 0.6466], ["O", 0.5064, 0.5609, 0.473], ["O", 0.2414, 0.4896, 0.76], ["O", 0.7114, 0.3288, 0.589], ["O", 0.5679, 0.2596, 0.2912], ["O", 0.023, 0.2889, 0.795], ["O", 0.0971, 0.7729, 0.3712], ["Hf", 0.4289, 0.0251, 0.739], ["O", 0.4407, 0.7164, 0.7155], ["O", 0.0858, 0.8941, 0.5888], ["Si", 0.2482, 0.7787, 0.6446], ["O", 0.9985, 0.0233, 0.7805], ["O", 0.82, 0.9988, 0.5966], ["O", 0.9596, 0.3807, 0.3767], ["O", 0.3336, 0.1525, 0.4408], ["H", 0.1676, 0.3917, 0.2668], ["H", 0.5178, 0.5322, 0.2723], ["H", 0.5589, 0.0419, 0.243], ["H", 0.6891, 0.3038, 0.2443], ["H", 0.7217, 0.2339, 0.9071], ["H", 0.0674, 0.4996, 0.892], ["H", 0.4509, 0.6815, 0.9145], ["H", 0.3109, 0.3674, 0.8763]]}, "definitions": "The barrier for holes is the channel's valence edge less the insulator's, and that for electrons is the insulator's conduction edge less the channel's. By our own rule, the glass's valence edge passes over one filled level for every 20 anions, which in oxides usually puts it 0.2 to 0.7 eV under the highest, and with nitrogen can put it further. Its conduction edge passes over up to as many empty levels that are spread over fewer than ten atoms.", "run_times": ["r²SCAN and HSE06 on the channel in our DFT code, 2 runs (3 to 12 atoms): 17 to 235 s each on 16 vCPUs (AMD EPYC, Intel Xeon).", "melt, quench and vibrations of the glass with PET-MAD, 6 runs (102 atoms): 1,969 to 2,621 s each on 4 vCPUs (AMD EPYC).", "r²SCAN relaxation of the glass in our DFT code, 6 runs (102 atoms): 174 to 953 s each on 16 vCPUs (AMD EPYC, Intel Xeon).", "levels of the glass in our DFT code, once with HSE06 and twice with dielectric-dependent PBE0, 6 runs (102 atoms): 341 to 704 s each on 16 vCPUs (AMD EPYC, Intel Xeon).", "melt and quench of the film with PET-MAD, 16 runs (153 atoms): 991 to 2,753 s each on 4 vCPUs (AMD EPYC, Intel Xeon).", "relaxation of the sheet on the film with PET-MAD and D3, 16 runs (189 atoms): 344 to 737 s each on 4 vCPUs (AMD EPYC, Intel Xeon).", "r²SCAN+rVV10 relaxation of the stack in our DFT code, 16 runs (189 atoms): 135 to 258 s each on 16 vCPUs (AMD EPYC, Intel Xeon)."]}